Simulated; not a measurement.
{"formula": "Rb2MgPu2Se6", "space_group": "C2/m", "property": "relaxed structure and formation energy", "method": {"name": "r²SCAN+rVV10", "program": "dft", "known_error": "On compounds of Pa to Cm in our tests, with or without rVV10, it missed over 50 measured formation enthalpies by 0.07 to 0.08 eV per atom and 147 volumes by 2.2% on average."}, "notes": ["A learned potential took the relaxation's first steps, and DFT finished it. No distortion of lower symmetry was looked for, except any that an order of spins or orbitals brings, so the crystal may be unstable against one.", "The values with spin–orbit coupling rest on a further run, with no atom moved and the spins started along c. All the others leave it out. With Pa to Cm we haven't tested the coupling's effect on the formation energy against measurement, and it can differ much between functionals and between programs.", "The hull is built from a list of measured and predicted phases of these elements, in the same method. Most of those were relaxed by a learned potential and then loosely by DFT, which in a few left the potential's cell as it was.", "In our tests the cohesive energies of Th to Cm missed by up to 1 eV per atom.", "The density takes Pu's mass number as 244.", "A label such as Se1 counts that element's sites, in the structure's order.", "The formation energy is relative to bcc Rb, hcp Mg, distorted δ-Pu (not its usual form, antiferromagnetic in r²SCAN+rVV10, unlike the real metal) and trigonal Se.", "Our list of phases has no other structure of this formula, so none was compared.", "A partly filled 5f shell has several states in r²SCAN, and a calculation can end in one that is up to 0.1 eV per atom above the lowest, with another gap and another ranking of the magnetic orders.", "The moments on plutonium are the spins alone, without the orbital moment, which opposes the spin and is usually as large or larger. The real moments on plutonium, and their order, may be quite different, or they may vanish. With five 5f electrons plutonium's real moment is about 1 μB at most, and with six it is zero, so a larger spin here doesn't mean a larger real moment.", "Plutonium has no stable isotope, so this crystal is radioactive.", "With spin–orbit coupling a gap in r²SCAN+rVV10 is usually too narrow, so it needn't be nearer the real one than the gap without.", "r²SCAN+rVV10 can choose the wrong magnetic order, or give one to a crystal that really has none."], "structure": {"cell": {"a": 7.18, "b": 12.15, "c": 8.341, "beta": 105.75}, "sites": [["Rb", "4g", 0, 0.1667, 0], ["Mg", "2c", 0, 0, 0.5], ["Pu", "4h", 0, 0.3336, 0.5], ["Se", "4i", 0.2655, 0, 0.3095], ["Se", "8j", 0.2293, 0.1659, 0.6898]], "relaxed_in": "r²SCAN+rVV10", "before_relaxation": {"source": "a calculated one from the Alexandria database", "space_group": "C2/m", "cell": {"a": 7.143, "b": 12.389, "c": 8.481, "beta": 106.03}, "sites": [["Rb", "4g", 0, 0.1652, 0], ["Mg", "2c", 0, 0, 0.5], ["Pu", "4h", 0, 0.3336, 0.5], ["Se", "4i", 0.2703, 0, 0.3144], ["Se", "8j", 0.2281, 0.167, 0.6867]]}}, "values": {"formation_energy_eV_per_atom": -1.551, "energy_above_hull_meV_per_atom": 57, "cohesive_energy_eV_per_atom": 4.01, "band_gap_eV": 0.49, "gap_is_direct": true, "least_direct_gap_eV": 0.49, "density_g_per_cm3": 5.49, "volume_Å3_per_atom": 31.83, "magnetic_order": "ferromagnetic", "kind_of_order_is_decided_in_this_method": true, "net_moment_μB_per_formula_unit": 8.0, "formation_energy_with_spin_orbit_eV_per_atom": -1.566, "band_gap_with_spin_orbit_eV": 0.35, "dimensions_of_bonding": 3, "is_polar": false, "nearest_neighbours_Å": {"Mg–Se": 2.79, "Pu–Se": 2.82, "Rb–Se": 3.42}, "neighbours": {"Rb": "6 Se (4 at 3.42 and 2 at 3.45 Å)", "Mg": "6 Se (2 at 2.79 and 4 at 2.80 Å) [MgSe₆ octahedron, angles 86 to 94°]", "Pu": "6 Se (4 at 2.82 and 2 at 2.83 Å) [PuSe₆ octahedron, angles 85 to 95°]", "Se1": "1 Mg at 2.79 Å, 2 Pu at 2.83 Å and 2 Rb at 3.42 Å", "Se2": "1 Mg at 2.80 Å, 2 Pu at 2.82 Å and 2 Rb at 3.42 and 3.45 Å"}, "lowest_mixture_of_other_formulas": [{"formula": "RbPuSe2", "space_group": "R-3m", "share_of_atoms": 0.436, "formation_energy_eV_per_atom": -1.82, "structure_is_by_analogy": true}, {"formula": "RbPu2Se6", "space_group": "Immm", "share_of_atoms": 0.327, "formation_energy_eV_per_atom": -1.411, "structure_is_by_analogy": true}, {"formula": "Rb2Mg3Se4", "space_group": "Ibam", "share_of_atoms": 0.164, "formation_energy_eV_per_atom": -1.493, "structure_is_by_analogy": true}, {"formula": "MgSe", "space_group": "Fm-3m", "share_of_atoms": 0.073, "formation_energy_eV_per_atom": -1.473, "structure_is_from": "the Materials Project"}], "energy_above_that_mixture_meV_per_atom": 57}, "notes_on_the_results": {"notes": ["Through its 6 Se, Mg shares edges with 6 Pu. Through its 6 Se, Pu shares edges with 3 Mg and 3 Pu. That count leaves out Rb.", "The band gap is direct, at Γ. Both edges of the gap belong to the majority spin. The conduction bands are as low at the zone-boundary point k = (0, 0, 0.5), to within 0.01 eV. r²SCAN puts the filled 5f levels of plutonium too high and the empty ones too low, so the real gap may be much wider than r²SCAN's. Here k is in the reciprocal axes of the conventional cell.", "Spin–orbit coupling changes the gap by at most a third, and on average narrows the direct gaps by under a third of the least one, so the bands are taken not to be inverted by it."]}, "run_times": {"relaxation_and_ground_state": ["The learned potential PET-OMat, first guess at the structure, which DFT may not use (11 atoms): 5 s on 4 vCPUs (AMD EPYC).", "r²SCAN+rVV10 single point, 7 runs (11 atoms, spin-polarised): from 88 s (42 k-points, light settings) to 4.0 min (32 k-points, light settings) on 4 vCPUs (Intel Xeon), summing to 16 min.", "r²SCAN+rVV10 single point, 17 runs (spin-polarised): from 30 s (22 atoms, 16 k-points, light settings) to 14 min (44 atoms, 12 k-points, light settings) on 16 vCPUs, summing to 44 min.", "r²SCAN+rVV10 relaxation, 3 runs (spin-polarised): from 96 s (11 atoms, 48 k-points, 7 steps) to 8.4 min (22 atoms, 32 k-points, 6 steps) on 16 vCPUs, summing to 14 min.", "r²SCAN+rVV10 single point with band energies, 3 runs (11 atoms, spin-polarised): from 99 s (144 k-points, bands at 20 k-points) to 2.7 min (32 k-points, bands at 17 k-points) on 16 vCPUs (Intel Xeon), summing to 6.5 min.", "r²SCAN+rVV10+SOC single point with band energies, 2 runs (11 atoms, 32 k-points): 4.2 min (bands at 17 k-points) and 4.6 min (with a search for the band edges over many further k-points) on 16 vCPUs.", "Together these used 21 vCPU-hours."]}}